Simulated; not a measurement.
{"series": "The ions of HfClₙI, in the gas", "what_changes": "the number of Cl ligands, n", "about": "These values are gathered from the members' own records, and the series may have further members that aren't given here. A pair of members is compared in the methods that have both. The methods disagree on it if two put it in opposite orders, each by more than any stated margin, and it's otherwise too close to tell if one is within that margin. Signs are counted likewise. A percentage is null where the mean size is within the margin. Agreement between methods doesn't show that they're right.", "quantities": [{"quantity": "the vertical ionisation energy, in eV", "methods_and_checks": ["Single points in PySCF, in a triple-zeta basis with diffuse functions (quadruple zeta for CCSD(T)), on ωB97X-D3(BJ) structures, with a shared spin–orbit shift and, unless the value is vertical, zero-point energy. A member may never have been made. The check that follows covers only the members that are marked as within it. On 24 measured vertical ionisation energies of transition metals' compounds (d⁰ and d¹⁰ halides and oxides, metallocenes and two carbonyls), ωB97M-V is off by a mean of 0.22 eV (2.3%), which passes the limit of 5% that was set beforehand, as do its trends."], "members": [{"member": "HfI", "note": "The spin–orbit shift, which is only rough for a transition metal's ions, is 0.11 eV for this value. In ωB97M-V, HfI⁺ at the neutral's structure is a mixture of spins (⟨S²⟩ is 0.48, against 0.00 for a pure singlet), and no energy is corrected for that. Its own record has more doubts.", "ωB97M-V": 6.91, "PBE0-D3(BJ)": 6.77, "r²SCAN-D4": 6.68, "B2GP-PLYP-D3(BJ)": 6.79, "CCSD(T)": 6.91}, {"member": "HfCl2I", "ωB97M-V": 7.84, "PBE0-D3(BJ)": 7.81, "r²SCAN-D4": 7.85, "B2GP-PLYP-D3(BJ)": 7.73, "CCSD(T)": 7.75}, {"member": "HfCl3I", "ωB97M-V": 10.18, "PBE0-D3(BJ)": 10.12, "r²SCAN-D4": 10.01, "B2GP-PLYP-D3(BJ)": 10.2, "CCSD(T)": 10.26}], "agreement": {"margin": 0.05, "all methods": {"on_each_member's_sign": {"agree": 3, "disagree": 0}, "on_each_pair's_order": {"agree": 3, "disagree": 0}}, "PBE0-D3(BJ) against ωB97M-V": {"on_each_member's_sign": {"agree": 3, "disagree": 0}, "on_each_pair's_order": {"agree": 3, "disagree": 0}, "mean_difference": -0.0767, "mean_absolute_difference_as_percent_of_the_mean_size": 0.9, "mean_absolute_difference_in_changes_between_members_as_percent_of_their_mean_size": 3.4}, "r²SCAN-D4 against ωB97M-V": {"on_each_member's_sign": {"agree": 3, "disagree": 0}, "on_each_pair's_order": {"agree": 3, "disagree": 0}, "mean_difference": -0.13, "mean_absolute_difference_as_percent_of_the_mean_size": 1.6, "mean_absolute_difference_in_changes_between_members_as_percent_of_their_mean_size": 7.3}, "B2GP-PLYP-D3(BJ) against ωB97M-V": {"on_each_member's_sign": {"agree": 3, "disagree": 0}, "on_each_pair's_order": {"agree": 3, "disagree": 0}, "mean_difference": -0.07, "mean_absolute_difference_as_percent_of_the_mean_size": 1.0, "mean_absolute_difference_in_changes_between_members_as_percent_of_their_mean_size": 4.3}, "CCSD(T) against ωB97M-V": {"on_each_member's_sign": {"agree": 3, "disagree": 0}, "on_each_pair's_order": {"agree": 3, "disagree": 0}, "mean_difference": -0.00333, "mean_absolute_difference_as_percent_of_the_mean_size": 0.7, "mean_absolute_difference_in_changes_between_members_as_percent_of_their_mean_size": 5.2}}}, {"quantity": "the adiabatic ionisation energy, in eV", "methods_and_checks": ["Single points in PySCF, in a triple-zeta basis with diffuse functions (quadruple zeta for CCSD(T)), on ωB97X-D3(BJ) structures, with a shared spin–orbit shift and, unless the value is vertical, zero-point energy. A member may never have been made. Each ion has the lowest form that any start reached. Other isomers weren't searched for, and may lie lower. The check that follows covers only the members that are marked as within it. On 23 measured adiabatic ionisation energies of transition metals' compounds (small oxides, carbonyls, Cp compounds and three monofluorides), ωB97M-V is off by a mean of 0.22 eV (2.9%), which passes the limit of 5% that was set beforehand, as do its trends."], "members": [{"member": "HfI", "note": "The spin–orbit shift, which is only rough for a transition metal's ions, is 0.12 eV for this value. In the reference determinant of B2GP-PLYP-D3(BJ), HfI is a mixture of spins (⟨S²⟩ is 1.01, against 0.75 for a pure doublet), which makes B2GP-PLYP-D3(BJ) less sure. Its own record has more doubts.", "ωB97M-V": 6.84, "PBE0-D3(BJ)": 6.72, "r²SCAN-D4": 6.64, "B2GP-PLYP-D3(BJ)": 6.75, "CCSD(T)": 6.88}, {"member": "HfCl2I", "ωB97M-V": 7.64, "PBE0-D3(BJ)": 7.57, "r²SCAN-D4": 7.6, "B2GP-PLYP-D3(BJ)": 7.54, "CCSD(T)": 7.61}, {"member": "HfCl3I", "ωB97M-V": 9.85, "PBE0-D3(BJ)": 9.83, "r²SCAN-D4": 9.82, "B2GP-PLYP-D3(BJ)": 9.89, "CCSD(T)": 9.94}], "agreement": {"margin": 0.05, "all methods": {"on_each_member's_sign": {"agree": 3, "disagree": 0}, "on_each_pair's_order": {"agree": 3, "disagree": 0}}, "PBE0-D3(BJ) against ωB97M-V": {"on_each_member's_sign": {"agree": 3, "disagree": 0}, "on_each_pair's_order": {"agree": 3, "disagree": 0}, "mean_difference": -0.07, "mean_absolute_difference_as_percent_of_the_mean_size": 0.9, "mean_absolute_difference_in_changes_between_members_as_percent_of_their_mean_size": 3.3}, "r²SCAN-D4 against ωB97M-V": {"on_each_member's_sign": {"agree": 3, "disagree": 0}, "on_each_pair's_order": {"agree": 3, "disagree": 0}, "mean_difference": -0.09, "mean_absolute_difference_as_percent_of_the_mean_size": 1.1, "mean_absolute_difference_in_changes_between_members_as_percent_of_their_mean_size": 5.6}, "B2GP-PLYP-D3(BJ) against ωB97M-V": {"on_each_member's_sign": {"agree": 3, "disagree": 0}, "on_each_pair's_order": {"agree": 3, "disagree": 0}, "mean_difference": -0.05, "mean_absolute_difference_as_percent_of_the_mean_size": 0.9, "mean_absolute_difference_in_changes_between_members_as_percent_of_their_mean_size": 4.7}, "CCSD(T) against ωB97M-V": {"on_each_member's_sign": {"agree": 3, "disagree": 0}, "on_each_pair's_order": {"agree": 3, "disagree": 0}, "mean_difference": 0.0333, "mean_absolute_difference_as_percent_of_the_mean_size": 0.7, "mean_absolute_difference_in_changes_between_members_as_percent_of_their_mean_size": 4.0}}}, {"quantity": "the adiabatic electron affinity, in eV", "methods_and_checks": ["Single points in PySCF, in a triple-zeta basis with diffuse functions (quadruple zeta for CCSD(T)), on ωB97X-D3(BJ) structures, with a shared spin–orbit shift and, unless the value is vertical, zero-point energy. A member may never have been made. Each ion has the lowest form that any start reached. Other isomers weren't searched for, and may lie lower. The check that follows covers only the members that are marked as within it. On 36 measured adiabatic electron affinities of transition metals' compounds (mostly oxides and carbonyls, with only two halides), ωB97M-V is off by a mean of 0.20 eV (9.8%), which passes the limit of 12% that was set beforehand, as do its trends."], "members": [{"member": "HfI", "note": "In the reference determinant of B2GP-PLYP-D3(BJ), HfI is a mixture of spins (⟨S²⟩ is 1.01, against 0.75 for a pure doublet), which makes B2GP-PLYP-D3(BJ) less sure.", "ωB97M-V": 0.81, "PBE0-D3(BJ)": 0.93, "r²SCAN-D4": 1.01, "B2GP-PLYP-D3(BJ)": 0.82, "CCSD(T)": 0.82}, {"member": "HfCl2I", "ωB97M-V": 1.38, "PBE0-D3(BJ)": 1.23, "r²SCAN-D4": 1.13, "B2GP-PLYP-D3(BJ)": 1.35, "CCSD(T)": 1.48}, {"member": "HfCl3I", "ωB97M-V": 1.34, "PBE0-D3(BJ)": 1.26, "r²SCAN-D4": 1.25, "B2GP-PLYP-D3(BJ)": 1.17, "CCSD(T)": 1.25}], "agreement": {"margin": 0.05, "all methods": {"on_each_member's_sign": {"agree": 3, "disagree": 0}, "on_each_pair's_order": {"agree": 2, "disagree": 1}}, "PBE0-D3(BJ) against ωB97M-V": {"on_each_member's_sign": {"agree": 3, "disagree": 0}, "on_each_pair's_order": {"agree": 2, "disagree": 0, "too_close_to_tell": 1}, "mean_difference": -0.0367, "mean_absolute_difference_as_percent_of_the_mean_size": 9.9, "mean_absolute_difference_in_changes_between_members_as_percent_of_their_mean_size": 47.4}, "r²SCAN-D4 against ωB97M-V": {"on_each_member's_sign": {"agree": 3, "disagree": 0}, "on_each_pair's_order": {"agree": 2, "disagree": 0, "too_close_to_tell": 1}, "mean_difference": -0.0467, "mean_absolute_difference_as_percent_of_the_mean_size": 15.3, "mean_absolute_difference_in_changes_between_members_as_percent_of_their_mean_size": 78.9}, "B2GP-PLYP-D3(BJ) against ωB97M-V": {"on_each_member's_sign": {"agree": 3, "disagree": 0}, "on_each_pair's_order": {"agree": 2, "disagree": 0, "too_close_to_tell": 1}, "mean_difference": -0.0633, "mean_absolute_difference_as_percent_of_the_mean_size": 5.9, "mean_absolute_difference_in_changes_between_members_as_percent_of_their_mean_size": 31.6}, "CCSD(T) against ωB97M-V": {"on_each_member's_sign": {"agree": 3, "disagree": 0}, "on_each_pair's_order": {"agree": 2, "disagree": 0, "too_close_to_tell": 1}, "mean_difference": 0.00667, "mean_absolute_difference_as_percent_of_the_mean_size": 5.7, "mean_absolute_difference_in_changes_between_members_as_percent_of_their_mean_size": 33.3}}}, {"quantity": "the peak of the total cross section for ionisation by electrons, in Å²", "methods_and_checks": ["The binary-encounter-Bethe (BEB) model, on PySCF's Hartree–Fock orbitals with its threshold moved to DFT's ionisation energy, or on G₀W₀'s levels from ωB97X-D3(BJ). Both have core potentials beyond Ne. On 1 measured peak cross section of a transition metal's compound, BEB on Hartree–Fock's levels is off by 0.30 Å² (2.0%), but that is too few to judge."], "members": [{"member": "HfI", "note": "In the reference determinant of B2GP-PLYP-D3(BJ), HfI is a mixture of spins (⟨S²⟩ is 1.01, against 0.75 for a pure doublet), which makes B2GP-PLYP-D3(BJ) less sure.", "BEB on Hartree–Fock's levels": 11.9, "BEB on G₀W₀'s levels": 12.6}, {"member": "HfCl2I", "BEB on Hartree–Fock's levels": 15.1, "BEB on G₀W₀'s levels": 16.6}, {"member": "HfCl3I", "BEB on Hartree–Fock's levels": 17.3, "BEB on G₀W₀'s levels": 19.1}], "agreement": {"BEB on G₀W₀'s levels against BEB on Hartree–Fock's levels": {"on_each_member's_sign": {"agree": 3, "disagree": 0}, "on_each_pair's_order": {"agree": 3, "disagree": 0}, "mean_difference": 1.33, "mean_absolute_difference_as_percent_of_the_mean_size": 9.0, "mean_absolute_difference_in_changes_between_members_as_percent_of_their_mean_size": 20.4}}}, {"quantity": "the mean static electronic polarisability, in Å³", "methods_and_checks": ["ωB97M-V without its VV10 term, in PySCF, with all electrons in x2c-TZVPPall and diffuse functions. The polarisability is the electronic part alone, from the dipole in small static fields. The check that follows covers only the members that are marked as within it. On 16 measured polarisabilities (of hydrides, halides, three metallocenes and OsO4), ωB97M-V is off by a mean of 0.31 Å³ (3.6%), which passes the limit of 6% that was set beforehand, as do its trends."], "members": [{"member": "HfI", "note": "In the reference determinant of B2GP-PLYP-D3(BJ), HfI is a mixture of spins (⟨S²⟩ is 1.01, against 0.75 for a pure doublet), which makes B2GP-PLYP-D3(BJ) less sure.", "ωB97M-V": 17.0}, {"member": "HfCl2I", "ωB97M-V": 15.6}, {"member": "HfCl3I", "ωB97M-V": 17.0}]}]}